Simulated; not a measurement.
{"formula": "YCrB4", "space_group": "Pbam", "property": "optical response and colour of a metal", "method": {"name": "r²SCAN", "program": "dft", "known_error": "In our tests on 21 metals, its reflectance near 633 nm missed the measured one by 4 percentage points in the median, but by 19 to 28 in copper, TiN and AuAl₂, and in an earlier test by 38 in VN."}, "notes": ["The spectrum is that of independent particles, without local fields or spin–orbit coupling. The free electrons' damping isn't calculated, but taken as 0.1 eV. The transitions between bands are smeared by 0.1 eV, and their lifetimes, which would smooth peaks and dips, are left out.", "A reflectance is a flat surface's at normal incidence, and the colour is that of its mirror reflection in daylight. They and ε are means over polarisations. The film is free-standing and has that mean ε, and the sunlight is AM1.5G. The sphere is far smaller than the wavelength, and a value for a range is a mean over photon energy.", "These are the figures of the magnetic order that is given, and can change much with that order. The plasma energy and colour can be far off if the moments are false.", "The remaining notes are on the crystal's structure and ground state.", "r²SCAN can give a metal moments that are too large, or that the real one lacks, and can choose the wrong order."], "caution": "Some of these results are doubtful; see the notes after them.", "values": {"unscreened_plasma_energy_of_free_electrons_eV": null, "polarisation_of_plasmon_and_onset": "none, as they are those of the mean ε", "lowest_plasmon_eV": null, "interband_onset_eV": null, "reflectance_percent": {"450 nm": 47, "550 nm": 48, "633 nm": 49, "650 nm": 49}, "permittivity_at_633_nm": {"ε1": 9.7, "ε2": 21}, "interband_ε2": {"0.5 eV": 29, "0.75 eV": 27, "1 eV": 20, "1.25 eV": 19, "1.5 eV": 20, "2 eV": 20, "3 eV": 14, "5 eV": 10}, "colour_CIELAB": {"L*": 75, "a*": 0, "b*": 2, "C*": 2}, "sunlight_absorbed_by_an_opaque_piece_percent": 51, "daylight_through_a_10_nm_film_percent": 23, "width_of_hyperbolic_range_eV": 0.0, "absorption_of_a_small_sphere_in_water_um2_per_um3": {"400 to 700 nm": 12, "700 to 1350 nm": 3.8}, "mean_interband_ε2_from_800_to_2500_nm": 23}, "structure": {"cell": {"a": 5.942, "b": 11.489, "c": 3.458}, "sites": [["Y", "4g", 0.1239, 0.1512, 0], ["Cr", "4g", 0.1262, 0.4173, 0], ["B", "4h", 0.0251, 0.691, 0.5], ["B", "4h", 0.113, 0.5465, 0.5], ["B", "4h", 0.1377, 0.9678, 0.5], ["B", "4h", 0.2179, 0.8155, 0.5]], "relaxed_in": "r²SCAN", "starting_structure": "a measured one from the Crystallography Open Database"}, "ground_state": {"method": "r²SCAN", "program": "dft", "energy_above_hull_meV_per_atom": 0, "magnetic_order": "antiferromagnetic"}, "notes_on_the_results": {"notes": ["In this method it is a semimetal, whose few free carriers depend on how the Fermi level is smeared. Their plasma energy comes out about 0.8 eV (0.7 along a, 0.9 along b and 0.9 along c), which is too rough to count as a value, and the plasmon gets none either.", "Up to 8 eV, the mean ε₂ of the transitions between bands has a local peak of 29 at 0.6 eV. It is already over 1 at 0.3 eV, the lowest energy that is looked at, so no onset is given.", "At 633 nm, depending on the polarisation, it reflects 50% along a, 53% along b and 44% along c, a contrast of 9 points.", "The absorption of a small sphere of it in water has no strong, clear peak between 0.5 and 5 eV, but rises to 43 μm² per μm³ by 5 eV. The sphere's plasmon needs ε₁ near −3.5 and a small ε₂.", "From 4.98 eV to 8 eV, the highest that is looked at, ε₁ is negative for one polarisation and positive for another. But to count as hyperbolic it has to be larger in size than ε₂ in both, and no such range is 0.05 eV wide. Within that stretch it comes nearest at 5.84 eV, where ε is 2.5 + 7.1i along a, 2.4 + 7.2i along b and −2.7 + 8.4i along c."]}, "run_times": {"this_property": ["r²SCAN single point with independent-particle optics (24 atoms, 360 k-points, 121 empty bands, spin-polarised): 86 min on 16 vCPUs (AMD EPYC)."]}}